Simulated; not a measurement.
{"series": "Si in place of C at the dislocations of diamond", "what_changes": "the dislocation", "about": "These values are gathered from the members' own records, and the series may have further members that aren't given here. A pair of members is compared in the methods that have both. The methods disagree on it if two put it in opposite orders, each by more than any stated margin, and it's otherwise too close to tell if one is within that margin. Signs are counted likewise. A percentage is null where the mean size is within the margin. Agreement between methods doesn't show that they're right.", "quantities": [{"quantity": "the binding energy at the best place found, with the Fermi level at mid-gap unless a note says otherwise, in eV (positive for attraction)", "methods_and_checks": ["Plane-wave PAW DFT, on periodic arrays of dislocations 1 to 4 nm apart. r²SCAN relaxed the structures, and the other methods are single points. This kind of calculation missed its small check against measurements. In Si, r²SCAN binds neutral O 44% and neutral B 90% more strongly than measured, and neutral Au 53% more weakly, though measurements average over sites. A weaker check of sites, mostly against images of nitride alloys, passed with 9 of 10: in eight cases in GaN, AlN and diamond (four from one experiment) r²SCAN puts the solute on the observed side of the core, as its size alone would, and in GaN it picks the dislocation that gathers more Al, but not the one that gathers more Mg. Binding energies in other hosts, and the charge levels, are unchecked."], "members": [{"member": "30° Shockley partial", "r²SCAN": 1.75, "HSE06": 1.78, "dielectric-dependent r²SCAN hybrid": 1.79}, {"member": "90° Shockley partial (double period)", "r²SCAN": 2.62, "HSE06": 2.66, "dielectric-dependent r²SCAN hybrid": 2.67}, {"member": "Frank partial of interstitial type", "r²SCAN": 3.38, "HSE06": 3.41, "dielectric-dependent r²SCAN hybrid": 3.43}, {"member": "perfect 60° dislocation (glide set)", "r²SCAN": 4.02, "HSE06": 4.06, "dielectric-dependent r²SCAN hybrid": 4.1}, {"member": "Lomer edge dislocation", "note": "Its record lists doubts.", "r²SCAN": 4.44, "HSE06": 4.52, "dielectric-dependent r²SCAN hybrid": 4.54}], "agreement": {"margin": 0.03, "all methods": {"on_each_member's_sign": {"agree": 5, "disagree": 0}, "on_each_pair's_order": {"agree": 10, "disagree": 0}}, "HSE06 against r²SCAN": {"on_each_member's_sign": {"agree": 5, "disagree": 0}, "on_each_pair's_order": {"agree": 10, "disagree": 0}, "mean_difference": 0.044, "mean_absolute_difference_as_percent_of_the_mean_size": 1.4, "mean_absolute_difference_in_changes_between_members_as_percent_of_their_mean_size": 1.6}, "dielectric-dependent r²SCAN hybrid against r²SCAN": {"on_each_member's_sign": {"agree": 5, "disagree": 0}, "on_each_pair's_order": {"agree": 10, "disagree": 0}, "mean_difference": 0.064, "mean_absolute_difference_as_percent_of_the_mean_size": 2.0, "mean_absolute_difference_in_changes_between_members_as_percent_of_their_mean_size": 2.2}}}]}